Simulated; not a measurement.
{"formula": "Au6In2Sb", "space_group": "P-3m1", "property": "Bader charges", "method": {"name": "r²SCAN, with Bader's analysis of the density", "program": "our DFT code", "known_error": "In our tests on over 100 crystals, our DFT code's and VASP's mean charges of an element differed by 0.01 e in the median, and by about 0.3 e at most, in perchlorates, where our DFT code's match a calculation with all the electrons."}, "notes": ["Sites are numbered by element in the order of the structure's list, and are given only where an element's atoms differ by 0.05 e or more.", "A Bader charge is not an oxidation state: in a salt it's usually smaller, and in an alloy it also counts how the atoms share the space.", "Our own script averages the atoms' charges, and gives any maximum of the density on a bond between two like atoms of a non-metal or metalloid to those atoms.", "Electrons between the atoms, as in an electride, count as an atom's unless the density has a maximum there.", "The values leave out spin–orbit coupling."], "caution": "The crystal's structure or ground state is in some doubt; see the notes after the results.", "structure": {"cell": {"a": 4.944, "c": 8.887}, "sites": [["Au", "2c", 0, 0, 0.3318], ["Au", "2d", "1/3", "2/3", 0.0012], ["Au", "2d", "1/3", "2/3", 0.3345], ["In", "2d", "1/3", "2/3", 0.6589], ["Sb", "1a", 0, 0, 0]], "relaxed_in": "r²SCAN", "starting_structure": "a calculated one from the Alexandria database"}, "values": {"mean_charges_e": {"Au": -0.4, "In": 0.88, "Sb": 0.68}, "charges_of_unlike_sites_e": {"Au1": -0.42, "Au2": -0.34, "Au3": -0.46}, "mean_basin_volumes_Å3": {"Au": 22.2, "In": 17.3, "Sb": 20.4}}, "ground_state": {"method": "r²SCAN", "program": "our DFT code", "energy_above_hull_meV_per_atom": 51, "magnetic_order": "none"}, "notes_on_the_results": {"notes": ["The remaining notes are on the crystal's structure and ground state.", "The crystal's relaxation moved far from the starting structure.", "The crystal's relaxation began in space group C2/m with 9 atoms in the primitive cell, and ended within 0.03 Å of the higher symmetry of space group P-3m1."]}, "run_times": {"this_property": ["Our DFT code, r²SCAN single point with Bader charges (9 atoms, 500 k-points): 13 s on 16 vCPUs (AMD EPYC)."]}}